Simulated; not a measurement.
{"formula": "Ca2BiFeO6", "space_group": "C2/m", "property": "lattice thermal conductivity", "of": {"temperature_K": 300}, "method": {"name": "harmonic phonons by finite displacements in r²SCAN+U", "program": "Our DFT code for the forces and phonopy 4.13 for the interpolation, with our own scripts for the force constants and sums", "known_error": "In our tests of r²SCAN, 11 of 136 crystals with a measured structure had an imaginary mode, and in 7 crystals whose lowest mode was at 20i to 73i cm⁻¹, VASP's lay within 9 cm⁻¹ of it."}, "notes": ["Its magnetic state has less symmetry than its space group, as has any distortion that comes with it, which can split modes, and where it makes two kinds of one named point, the softer is listed.", "Wavevectors q are in the reciprocal axes of the conventional cell.", "The vibrations are calculated without spin–orbit coupling, which can shift them with such heavy atoms.", "The remaining notes are on the crystal's structure and ground state.", "In our tests on oxides, the gap in r²SCAN with a U missed measured ones by 0.5 eV on average, and was about as often too wide as too narrow.", "r²SCAN+U can choose the wrong magnetic order, or give one to a crystal that really has none."], "caution": "Some of these results are doubtful; see the notes after them.", "structure": {"cell": {"a": 9.647, "b": 5.623, "c": 5.609, "beta": 124.72}, "sites": [["Ca", "4i", 0.2482, 0, 0.7254], ["Bi", "2a", 0, 0, 0], ["Fe", "2d", 0, 0.5, 0.5], ["O", "4i", 0.255, 0, 0.1455], ["O", "8j", 0.0616, 0.255, 0.3178]], "relaxed_in": "r²SCAN+U (U = 2.5 eV on Fe)", "starting_structure": "a calculated one from the Alexandria database"}, "values": {"conductivity_W_per_m_K": null}, "ground_state": {"method": "r²SCAN+U", "program": "our DFT code", "energy_above_hull_meV_per_atom": 19, "magnetic_order": "antiferromagnetic"}, "notes_on_the_results": {"notes": ["No conductivity was calculated, since the Boltzmann equation needs every phonon to be real.", "There are imaginary modes at 4 of the 8 wavevectors that were calculated. The lowest calculated mode is 134i cm⁻¹ at the zone-boundary point q = (1, 0, 0). It has 62% of its kinetic energy on O and 38% on Ca. O moves furthest. So the crystal would distort at 0 K, unless zero-point motion prevents it. Heat can make such a structure stable, which harmonic phonons can't show."]}, "run_times": {"this_property": ["Our DFT code, r²SCAN+U single point, 151 runs (spin-polarised): from 15 s (20 atoms, 108 k-points) to 63 s (40 atoms, 54 k-points) on 16 vCPUs (AMD EPYC), summing to 85 min.", "Our DFT code, PBEsol+U single point (20 atoms, 36 k-points, spin-polarised): 12 s on 4 vCPUs (AMD EPYC).", "Our DFT code, PBEsol+U single point, 2 runs (20 atoms, spin-polarised): 16 s (150 k-points) and 24 s (192 k-points) on 16 vCPUs (AMD EPYC).", "Our DFT code, PBEsol+U relaxation, 2 runs (20 atoms, spin-polarised): 11 s (36 k-points, 6 steps) and 13 s (72 k-points, 2 steps) on 16 vCPUs (AMD EPYC).", "Our DFT code, PBEsol+U single point with band energies, 3 runs (20 atoms, 150 k-points, spin-polarised): from 15 s (bands at 15 k-points) to 32 s (bands at 275 k-points) on 16 vCPUs (AMD EPYC), summing to 64 s.", "Our DFT code, PBEsol+U DFPT permittivity and Born charges with their ground state (20 atoms, 96 k-points, further k-points of its own for the field's response, spin-polarised): 1.9 min on 16 vCPUs (AMD EPYC).", "phonopy, phonon spectrum and thermal properties from given force constants (10 atoms): 6 s on 4 vCPUs (AMD EPYC).", "phonopy, phonon density of states from given force constants (10 atoms): 3 s on 4 vCPUs (AMD EPYC).", "Together these used 24 vCPU-hours."]}}